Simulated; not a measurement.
{"formula": "HfGa3", "space_group": "I4/mmm", "property": "phonon-limited electrical resistivity", "method": {"name": "Harmonic phonons and their coupling to the electrons by linear response in PBEsol, with spin–orbit coupling, and then the Boltzmann equation, whose result our own script scales to the converged plasma energy", "program": "dft", "known_error": "In our tests on 16 heavy metals it gave 0.6 to 1.3 times the measured resistivities, and typically 0.85 times."}, "notes": ["The mesh of phonons stands for a supercell 12 Å wide. The electrons' smearing of 0.4 eV, with which the phonons were calculated, can hide a weak charge-density wave. For the sums over the Fermi surface, the phonons and their coupling were interpolated onto a much denser mesh.", "The resistivity that is given without an axis is the inverse of the conductivity's mean over directions, the mean free path is a mean too, and the plasma energy a root mean square.", "In our tests on 19 superconductors, which were without spin–orbit coupling, λ in PBEsol missed the value inferred from experiment by a factor of 1.4 on average.", "It's in PBEsol since the DFT code's linear response in r²SCAN doesn't take spin–orbit coupling."], "caution": "Some of these results are doubtful; see the notes after them.", "values": {"resistivity_300K_microohm_cm": 12, "resistivity_by_axis_300K_microohm_cm": {"a": 11, "c": 12}, "resistivity_rise_300K_percent_per_K": 0.36, "resistivity_77K_microohm_cm": 2.0, "resistivity_of_8nm_wire_along_best_of_three_axes_300K_microohm_cm": 29, "current_weighted_mean_free_path_300K_nm": 14, "drude_lifetime_300K_fs": 15, "electronic_thermal_conductivity_by_wiedemann_franz_300K_W_per_m_K": 64, "plasma_energy_eV": 5.3, "plasma_energy_by_axis_eV": {"a": 5.5, "c": 5.0}, "root_mean_square_fermi_speed_1e6_m_per_s": 0.85, "states_of_both_spins_at_fermi_level_per_eV_per_atom": 0.25, "electron_phonon_coupling_lambda": 0.27, "transport_electron_phonon_coupling": 0.28, "phonon_energy_below_which_half_of_the_transport_coupling_lies_meV": 15, "phonon_energy_below_which_half_of_the_resistivity_at_77K_lies_meV": 13}, "structure": {"cell": {"a": 3.858, "c": 9.023}, "sites": [["Hf", "2a", 0, 0, 0], ["Ga", "2b", 0, 0, 0.5], ["Ga", "4d", 0, 0.5, 0.25]], "relaxed_in": "r²SCAN", "starting_structure": "a measured one from the Crystallography Open Database"}, "ground_state": {"method": "r²SCAN", "program": "dft", "energy_above_hull_meV_per_atom": 0, "magnetic_order": "none"}, "notes_on_the_results": {"notes": ["The values aren't for the structure given, but for the one to which it relaxes again in PBEsol without spin–orbit coupling, where its volume is 1.5% smaller.", "In μΩ cm, the resistivity is 1207 times the transport coupling, λ_tr, over the square of the plasma energy in eV, times 0.97 for how fully 300 K excites the phonons, and times 0.99 for the rest: the current favours the states that scatter least, and the bands change within kT of the Fermi level. The rise with temperature and the value at 77 K are by Ziman's formula, which at 77 K lay 10 to 80% above the full Boltzmann equation in our tests.", "The wire is a square one along c, the best of three directions at right angles, whose walls scatter every electron diffusely. Wires in other directions may differ: in our two tests on cubic metals, they gave up to 7% more in NiAl, and about twice as much in ReO₃.", "The mean free path isn't scaled to the converged plasma energy, and its convergence with the mesh for the Fermi surface wasn't checked. With an eighth of the points on the mesh for the Fermi surface, the resistivity comes out 2% higher, and the wire's differs by 4%. The full mesh's density of states is within 3% of the converged one. The phonons' own mesh wasn't refined. The phonons were calculated directly at none of the wavevectors that would double the primitive cell, so an instability there could be missed."]}, "run_times": {"this_property": ["PBEsol single point (4 atoms, 147 k-points): 5 s on 4 vCPUs (AMD EPYC).", "PBEsol relaxation, 2 runs (4 atoms, 5 steps): 8 s (576 k-points) and 20 s (3,200 k-points) on 4 vCPUs (AMD EPYC).", "PBEsol+SOC DFPT electron–phonon coupling with its ground state, Boltzmann resistivity and Eliashberg equations (4 atoms, 9×9×9 k-mesh, 3×3×3 q-mesh, 22×22×22 fine k- and q-mesh): 91 min on 60 vCPUs (Intel Xeon).", "Together these used 91 vCPU-hours."]}}